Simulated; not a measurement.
{"formula": "CrV3O8", "space_group": "Cm", "property": "Bader charges", "method": {"name": "r²SCAN+U (U = 1 eV on Cr and 1 eV on V), with Bader's analysis of the density", "program": "our DFT code", "known_error": "In our tests on over 100 crystals, our DFT code's and VASP's mean charges of an element differed by 0.01 e in the median, and by about 0.3 e at most, in perchlorates, where our DFT code's match a calculation with all the electrons."}, "notes": ["Sites are numbered by element in the order of the structure's list, and are given only where an element's atoms differ by 0.05 e or more.", "A Bader charge is not an oxidation state: in a salt it's usually smaller, and in an alloy it also counts how the atoms share the space.", "Our own script averages the atoms' charges, and gives any maximum of the density on a bond between two like atoms of a non-metal or metalloid to those atoms.", "The remaining notes are on the crystal's structure and ground state.", "In our tests on oxides, the gap in r²SCAN with a U missed measured ones by 0.5 eV on average, and was about as often too wide as too narrow.", "r²SCAN+U can choose the wrong magnetic order, or give one to a crystal that really has none."], "caution": "The crystal's structure or ground state is in some doubt; see the notes after the results.", "values": {"mean_charges_e": {"Cr": 1.95, "V": 2.25, "O": -1.09}, "charges_of_unlike_sites_e": {"V1": 2.27, "V2": 2.28, "V3": 2.21, "O1": -0.93, "O2": -1.04, "O3": -1.09, "O4": -0.97, "O5": -1.23, "O6": -1.12, "O7": -1.12, "O8": -1.2}, "mean_basin_volumes_Å3": {"Cr": 7.5, "V": 7.0, "O": 13.2}}, "structure": {"cell": {"a": 11.92, "b": 3.757, "c": 6.352, "beta": 106.76}, "sites": [["Cr", "2a", 0, 0, 0], ["V", "2a", 0.1068, 0, 0.5846], ["V", "2a", 0.3041, 0, 0.0112], ["V", "2a", 0.4109, 0, 0.5981], ["O", "2a", 0.0682, 0, 0.3146], ["O", "2a", 0.157, 0, 0.9638], ["O", "2a", 0.2633, 0, 0.6785], ["O", "2a", 0.3503, 0, 0.3265], ["O", "2a", 0.4652, 0, 0.9557], ["O", "2a", 0.5754, 0, 0.62], ["O", "2a", 0.841, 0, 0.0206], ["O", "2a", 0.9512, 0, 0.6654]], "relaxed_in": "r²SCAN+U (U = 1 eV on Cr and 1 eV on V)", "starting_structure": "a calculated one from the Alexandria database"}, "ground_state": {"method": "r²SCAN+U", "program": "our DFT code", "energy_above_hull_meV_per_atom": 28, "magnetic_order": "ferromagnetic"}, "notes_on_the_results": {"notes": ["The remaining notes are on the crystal's structure and ground state.", "Learned potentials relaxed some other structures of this formula and put them higher, and DFT didn't calculate them, so one may still be lower."]}, "run_times": {"this_property": ["Our DFT code, r²SCAN+U single point with Bader charges (12 atoms, 288 k-points, spin-polarised): 39 s on 16 vCPUs (AMD EPYC)."]}}